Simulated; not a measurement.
{"formula": "K3Zr(SO4)F5·H2O", "space_group": "P2_1/c", "property": "surface energy and band edges", "of": {"face": "(0 1 0)", "termination": "O (out of SO2), with H at 0.56 Å, O at 1.07 Å, SO (out of SO2) at 1.39 Å, H at 1.57 Å, O at 2.04 Å, O at 2.25 Å, 2 K at 2.67 Å, F at 3.01 Å, K at 3.43 Å, ZrF2 at 3.91 Å, F at 4.42 Å, F at 4.71 Å, F at 5.06 Å, F at 5.35 Å, ZrF2 at 5.86 Å, K at 6.34 Å, F at 6.76 Å, 2 K at 7.10 Å, O at 7.52 Å, O at 7.73 Å, H at 8.20 Å and SO2 at 8.37 Å beneath it as cut"}, "method": {"name": "r²SCAN on a slab, with HSE06 for the band edges that are marked so", "program": "dft", "known_error": "In our tests on ten faces, ionisation energies were on average 0.4 eV off in HSE06 and 0.8 in r²SCAN, and up to 1.1 and 1.7 too low (MgO), and seven faces' affinities 0.3 and 0.4 eV off on average, and up to 0.9 and 1.2; the surface energy is untested."}, "notes": ["The band edges are the crystal's own, and leave out the face's states in the gap.", "The cut isn't flat, but goes round some atoms.", "The cut breaks 17.2 K–O (2.78 to 2.96 Å) bonds per nm², besides 3.4 H···O (1.97 Å) hydrogen bonds, for the two new faces together.", "The slab is bare and stoichiometric. A learned potential (PET-OMat) chose its cut and starting positions, from which r²SCAN relaxed it, with its middle held. A reconstruction may have been missed.", "The remaining notes are on the crystal's structure and ground state.", "The gap in r²SCAN is typically 20 to 30% too narrow, by our tests."], "caution": "Some of these results are doubtful; see the notes after them.", "values": {"surface_energy_J_per_m2": 0.27, "ionisation_energy_eV": 7.64, "electron_affinity_eV": 1.65, "ionisation_energy_hse06_eV": 8.53, "electron_affinity_hse06_eV": 1.23, "gap_at_face_eV": 5.56, "filled_surface_states_above_valence_top_eV": 0.43, "tensile_surface_stress_averaged_over_directions_N_per_m": 0.4, "outer_atoms_move_out_from_slab_middle_A": {"O": -0.16}}, "structure": {"cell": {"a": 6.693, "b": 16.688, "c": 10.967, "beta": 127.46}, "sites": [["K", "4e", 0.065, 0.1182, 0.4693], ["K", "4e", 0.2932, 0.1626, 0.1848], ["K", "4e", 0.4158, 0.6167, 0.5451], ["Zr", "4e", 0.2249, 0.6938, 0.8011], ["H", "4e", 0.4035, 0.5515, 0.065], ["H", "4e", 0.5187, 0.0091, 0.6965], ["S", "4e", 0.0254, 0.039, 0.8291], ["O", "4e", 0.0398, 0.0923, 0.7237], ["O", "4e", 0.0453, 0.0428, 0.2285], ["O", "4e", 0.1842, 0.5793, 0.677], ["O", "4e", 0.2599, 0.0421, 0.9853], ["O", "4e", 0.366, 0.5212, 0.1245], ["F", "4e", 0.0993, 0.2221, 0.9034], ["F", "4e", 0.1145, 0.7398, 0.9227], ["F", "4e", 0.302, 0.6884, 0.3028], ["F", "4e", 0.4868, 0.6379, 0.0038], ["F", "4e", 0.4888, 0.192, 0.7172]], "relaxed_in": "r²SCAN", "starting_structure": "a measured one from the Crystallography Open Database", "slab": {"atoms": 136, "thickness_A": 33.4, "surface_cell": {"a": 6.69, "b": 8.71, "gamma": 89.9}}}, "ground_state": {"method": "r²SCAN", "program": "dft", "energy_above_hull_meV_per_atom": 2, "magnetic_order": "none"}, "notes_on_the_results": {"notes": ["Relaxing moves H atoms by up to 1.0 Å, so the values are of a face that has rearranged, and may no longer end as it was cut."]}, "run_times": {"this_property": ["The learned potential PET-OMat, first guess at the structure, which DFT may not use (68 atoms): 20 s on 4 vCPUs (AMD EPYC).", "The learned potential PET-OMat, screening and relaxations of candidate slabs, 5 runs: from 9 s (at most 128 atoms) to 25 min (at most 200 atoms, 8 faces) on 16 vCPUs (AMD EPYC), summing to 41 min.", "r²SCAN relaxation in a fixed cell, 9 runs (cell with vacuum): from 81 s (68 atoms, 6 k-points, 15 steps) to 9.8 min (204 atoms, 3 k-points, 8 steps) on 16 vCPUs (Intel Xeon), summing to 35 min.", "r²SCAN single point, 16 runs: from 21 s (68 atoms, 18 k-points) to 3.1 min (204 atoms, 6 k-points, cell with vacuum) on 16 vCPUs (Intel Xeon), summing to 21 min.", "r²SCAN single point with band energies, 6 runs: from 13 s (68 atoms, 6 k-points, bands at 1 k-point) to 11 min (204 atoms, 3 k-points, bands at 11 k-points, cell with vacuum) on 16 vCPUs (Intel Xeon), summing to 24 min.", "HSE06 single point with band energies (68 atoms, 6 k-points, bands at 2 k-points): 77 s on 32 vCPUs (Intel Xeon).", "HSE06 single point, 4 runs (cell with vacuum): from 70 s (68 atoms, 4 k-points) to 5.1 min (136 atoms, 2 k-points) on 16 vCPUs (Intel Xeon), summing to 14 min.", "Together these used 37 vCPU-hours.", "These runs were for 5 cuts of its faces together."]}}